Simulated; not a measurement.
{"formula": "ThHg2", "space_group": "P6_3/mmc", "property": "relaxed structure and formation energy", "method": {"name": "r²SCAN", "program": "our DFT code", "known_error": "On alloys and other crystals with few anions or none in our tests, it missed measured formation enthalpies by 0.05 eV per atom and volumes by 1.5% on average. Its competing phases and elements may have used one too. Put on one zero, their energies agreed within 0.13 meV per atom in nine of ten, but about one magnetic run in fifty ended in another state."}, "notes": ["A learned potential took the relaxation's first steps, and DFT finished it. No distortion of lower symmetry was looked for, except any that an order of spins or orbitals brings, so the crystal may be unstable against one.", "The values with spin–orbit coupling rest on a further run, with no atom moved. All the others leave it out. In our tests on ThN and ThTe, the coupling raised the formation energy by 0.01 eV per atom in our DFT code, but by 0.06 and 0.03 in VASP.", "The hull is built from a list of measured and predicted phases of these elements, in the same method. Most of those were relaxed by a learned potential and then loosely by DFT, which in a few left the potential's cell as it was.", "In our tests the cohesive energies of Th to Cm missed by up to 1 eV per atom.", "The states at the Fermi level are averaged over about 0.1 eV.", "The formation energy is relative to fcc Th and solid Hg.", "Thorium has no stable isotope, so this crystal is radioactive."], "values": {"formation_energy_eV_per_atom": -0.364, "energy_above_hull_meV_per_atom": 0, "cohesive_energy_eV_per_atom": 2.65, "band_gap_eV": 0.0, "states_at_fermi_level_per_eV_per_atom": 0.26, "unenhanced_sommerfeld_coefficient_mJ_per_K2_per_mol_of_atoms": 0.61, "density_g_per_cm3": 13.55, "volume_Å3_per_atom": 25.86, "magnetic_order": "none", "formation_energy_with_spin_orbit_eV_per_atom": -0.45, "band_gap_with_spin_orbit_eV": 0.0, "states_at_fermi_level_with_spin_orbit_per_eV_per_atom": 0.23, "dimensions_of_bonding": 3, "is_polar": false, "nearest_neighbours_Å": {"Hg–Hg": 2.88, "Th–Hg": 3.21}, "neighbours": {"Th": "12 Hg (6 at 3.21 and 6 at 3.58 Å) and 2 Th at 3.79 Å", "Hg": "4 Hg (3 at 2.88 and 1 at 3.13 Å) and 6 Th (3 at 3.21 and 3 at 3.58 Å)"}, "lowest_mixture_of_other_formulas": [{"formula": "ThHg3", "space_group": "P6_3/mmc", "share_of_atoms": 0.533, "formation_energy_eV_per_atom": -0.311, "structure_is_from": "the Materials Project"}, {"formula": "Th3Hg4", "space_group": "R-3", "share_of_atoms": 0.467, "formation_energy_eV_per_atom": -0.301, "structure_is_from": "Alexandria"}], "energy_above_that_mixture_meV_per_atom": -57}, "measured": ["Measured at an unlisted temperature: a = 4.822 Å and c = 7.438 Å (Journal of the Less-Common Metals 125, 5, 1986; COD 1522656). The relaxed volume is 3.6% larger. In the measured cell, the relaxed fractional coordinates put every atom within 0.03 Å of its measured place.", "Measured: volume 25.12 Å³/atom (diffraction).", "Measured: volume 24.96 Å³/atom (diffraction)."], "structure": {"cell": {"a": 4.859, "c": 7.588}, "sites": [["Th", "2b", 0, 0, 0.25], ["Hg", "4f", "1/3", "2/3", 0.044]], "relaxed_in": "r²SCAN", "before_relaxation": {"source": "a measured one from the Crystallography Open Database", "space_group": "P6_3/mmc", "cell": {"a": 4.822, "c": 7.438}, "sites": [["Th", "2b", 0, 0, 0.25], ["Hg", "4f", "1/3", "2/3", 0.04]]}}, "notes_on_the_results": {"notes": ["Only estimates put some other structures of this formula higher, so one may still be lower. They rest on stored DFT results in our DFT code's r²SCAN. The nearest are in space groups P6/mmm and P-3m1, and are estimated to lie about 30 and 30 meV per atom higher.", "The relaxed crystal is itself among the listed phases, one from the Materials Project, and the Materials Project or the COD lists a sample in its space group.", "No lower state came from starting with parallel spins.", "It has no gap, as the valence and conduction bands overlap, by at least 0.49 eV.", "With spin–orbit coupling it has no gap, as the valence and conduction bands overlap by at least 0.26 eV. Without it there is none, as they overlap by at least 0.49 eV. The two overlaps come from different k-points, so a change in them needn't all be the coupling's."]}, "run_times": {"relaxation_and_ground_state": ["Our DFT code, r²SCAN single point, 5 runs (6 atoms): from 6 s (245 k-points, light settings) to 11 s (245 k-points, spin-polarised, light settings) on 4 vCPUs (AMD EPYC), summing to 45 s.", "Our DFT code, r²SCAN relaxation (6 atoms, 320 k-points, 8 steps): 22 s on 4 vCPUs (AMD EPYC).", "Our DFT code, r²SCAN single point with band energies, 2 runs (6 atoms, 384 k-points): 9 s (bands at 19 k-points) and 23 s (bands at 138 k-points) on 4 vCPUs (AMD EPYC).", "Our DFT code, r²SCAN single point with band energies (6 atoms, 384 k-points, bands at 397 k-points): 11 s on 16 vCPUs (AMD EPYC).", "Our DFT code, r²SCAN single point with density of states (6 atoms, 144 k-points, 1,152-point k-mesh for the density of states): 11 s on 4 vCPUs (AMD EPYC).", "Our DFT code, r²SCAN+SOC single point with density of states (6 atoms, 144 k-points, 1,152-point k-mesh for the density of states): 17 s on 16 vCPUs (AMD EPYC).", "Our DFT code, r²SCAN+SOC single point with band energies (6 atoms, 144 k-points, bands at 9 k-points): 17 s on 4 vCPUs (AMD EPYC).", "Together these used 16 vCPU-minutes."]}}